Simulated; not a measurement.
{"fragment": "CH", "formula": "CH", "covered_by": "C*, 6 in the cell, or 5.6 a nm²", "face": "Rh(211)", "about": "Part of a network of reactions for the thermal atomic layer deposition of Rh on itself. The slab was cut from the crystal at rev-vdW-DF2's lattice (a = 3.811 Å), and is 8.4 Å thick, with its lowest 50% of atoms held. It has (111) terraces three atoms wide, between (100) steps. In rev-vdW-DF2's tests of this slab with Cl, CO and an adatom, a finer k-mesh than the energies' moved an energy of adsorption by up to 0.02 eV (1.3%), a wider cell (where the site was the same) by 0.006 eV (0.4%), and more held layers by 0.03 eV (1.7%), where the percentages are of those energies' mean size. The clean slab has no moment in rev-vdW-DF2, but r²SCAN+rVV10 has a magnetic state that is 2 meV an atom lower, which isn't used.", "method": "Plane-wave PAW DFT in our DFT code. rev-vdW-DF2 made the structures and vibrations, from starts that learned potentials proposed, and r²SCAN+rVV10, optB88-vdW and RPBE are single points on those structures. optB88-vdW is close kin to rev-vdW-DF2, so their agreement shows little. RPBE has no dispersion, so it binds large fragments too weakly, to the slab and to each other. A star marks what is adsorbed. Energies are electronic, with no zero-point energy unless they say so. PET-MAD ran with D3 dispersion. The slab is Rh72, with its lowest 36 atoms held, in a cell of 1.07 nm² by 25 Å, with a dipole correction. Its k-mesh is 2×2 shifted for structures and 3×3 for energies, which are extrapolated from a Gaussian smearing of 0.2 eV. Each energy had a search for lower electronic states. rev-vdW-DF2's also tested for a magnet, and the other methods have spin only where it found one. In a bond or a structure the slab's atoms are marked (s) and the layer's (l), and z is from the slab's highest atom under the layer alone. Atoms count as bonded within 1.22 times the sum of their covalent radii plus 0.1 Å, and hollows of different stacking aren't told apart. Wavenumbers are with the slab held still, so by the reduced mass the stretch of a bond to one of its atoms is too low, by up to about half where that atom is much the lighter. The layer is held still too, so the stretch of a heavy atom's bond to one of its light atoms can be several times too low. The layer's copies are spectators, and whatever the equation names is added to them. Every structure has that same count, which stay whole on the slab but are arranged anew, and its energy is taken against the layer alone, as its own search arranged it, which needn't be the lowest way. What is added can squeeze the spectators into the rest of a small cell, which can cost more than on a wide face at this coverage. Only a metal atom that is added, bare or in a complex, may bond to spectators, and not if one of its ligands is their like. Any other bond to one counts as another species, and so as another step. Whether such a layer would form, or last at a process's temperature, isn't tested here.", "the_layer_alone_in_rev-vdW-DF2": {"copies_by_their_bonds": {"C to 5 Rh": 4, "C to 3 Rh": 2}, "copies_under_a_slab_atom": 4, "it_rebuilds_the_face": "It moves atoms of the slab by up to about 1.1 Å."}, "known_errors": ["Against 9 binding energies of H, O and small molecules on Ru, Rh and Ir, derived from measurements, the mean absolute error was 0.33 eV (29% of the mean size) in rev-vdW-DF2, 0.49 (43%) in r²SCAN+rVV10, 0.33 (29%) in optB88-vdW and 0.29 (25%) in RPBE. In rev-vdW-DF2, all of them were too strong. RPBE's error is mostly that of NH₃ and two alkanes, which it binds too weakly or not at all. In rev-vdW-DF2, 7 differences between them of over 0.2 eV (0.61 on average) were 25% off, and 100% had the right sign. So rev-vdW-DF2 missed our pass mark (0.2 eV and 25%, with differences under 50% off and 85% right in sign). Trends between faces are barely tested. No measured case had a halogen, a precursor or a large ligand, or was on Mo or a compound.", "That check is of clean faces. Among spectators only two values were checked, water's binding among O on Ru and CO's barrier to burning among O on Rh (with 0.44 of a layer, against the measured 0.5), and the mean absolute error was 0.18 eV (20% of the mean size) in rev-vdW-DF2, 0.33 (37%) in r²SCAN+rVV10, 0.18 (21%) in optB88-vdW and 0.27 (30%) in RPBE. These are too few for a pass.", "A lower arrangement may exist. A fragment that is no step's reactant has seldom had such a start.", "Of 161 random states and tops on covered faces, a search twice as long from another seed found one lower by over 0.1 eV for 29 (18%), by 1.12 eV at most, and only a higher one for 25. It found one for 1 of the 2 that had none.", "In 14 random cases with no spin in the narrower cells, VASP's r²SCAN+rVV10 gave the saddles' heights over their two ends within 0.008 eV of this program's on average (1.0% of their mean size), and 0.04 eV at worst."], "search": "The learned potential PET-MAD relaxed 124 starts, and then 64 changes to the lowest. Some were set aside, as it bonded to a spectator (6 starts). Another learned potential relaxed the lowest again. DFT relaxed 5 of the proposed structures.", "reaction": "CH4(g) → CH* + 1.5 H2(g)", "its_energy_eV": {"covered": {"rev-vdW-DF2": 0.71, "r²SCAN+rVV10": 0.75, "optB88-vdW": 0.77, "RPBE": 1.12, "range": "0.41 eV, 49% of their mean size (0.06 eV without RPBE)", "signs": "agree"}, "clean": {"rev-vdW-DF2": 0.53, "r²SCAN+rVV10": 0.5, "optB88-vdW": 0.65, "RPBE": 1.03}}, "rise_from_the_clean_face_eV": {"rev-vdW-DF2": 0.18, "r²SCAN+rVV10": 0.25, "optB88-vdW": 0.12, "RPBE": 0.1, "range": "0.15 eV, 92% of their mean size (0.13 eV without RPBE)", "signs": "agree"}, "in_rev-vdW-DF2": {"bonded": "C to 3 Rh", "bonded_on_the_clean_face": "C to 4 Rh", "bonds_to_the_slab_Å": {"C1–Rh(s)": [1.96, 1.98, 1.99]}, "own_bonds_Å": {"C1–H2": 1.1}, "bader_charge_e": -0.28, "bader_charges_e": {"C1": -0.38, "H2": 0.1}, "work_function_eV": {"the_layer_alone": 5.42, "with_it": 5.29}, "wavenumbers_cm-1": "377 449 611 687 696 2975", "to_the_nearest_spectators_Å": ["C1–C(l) 3.53", "C1–C(l) 4.01", "C1–C(l) 4.16"], "structure_Å": "C1 0.00 0.00 0.00; H2 -0.28 -0.35 1.01; Rh(s) -1.20 0.66 -1.43; Rh(s) 0.86 -1.05 -1.40; Rh(s) 1.06 1.58 -0.56; C(l) 2.85 1.60 -1.32; C(l) -3.21 -2.00 -1.32; C(l) -2.68 3.18 0.08"}, "run_times": ["a search for a fragment's layers with the learned potential PET-MAD (90 atoms): 3,652 s on 16 vCPUs (AMD EPYC).", "anneals by molecular dynamics, and relaxations with a learned potential, and not DFT (78 atoms): 40 s on one shared H100.", "relaxations with a learned potential, and not DFT, 2 runs (78 to 80 atoms): 1 s each on one shared H100.", "rev-vdW-DF2 relaxation of a slab in our DFT code, 10 runs (78 to 80 atoms): 66 to 280 s each on 16 vCPUs (AMD EPYC, Intel Xeon).", "rev-vdW-DF2 single point on a slab in our DFT code, with a search for lower electronic states, 5 runs (78 to 80 atoms): 42 to 724 s each on 16 vCPUs (AMD EPYC, Intel Xeon).", "a search for a fragment's poses with the learned potential PET-MAD (74 atoms): 118 s on 16 vCPUs (Intel Xeon).", "a search for a fragment's poses among spectators with the learned potential PET-MAD (80 atoms): 270 s on 16 vCPUs (Intel Xeon).", "r²SCAN+rVV10 single point on a slab in our DFT code, with a search for lower electronic states, 3 runs (78 to 80 atoms): 168 to 234 s each on 16 vCPUs (AMD EPYC).", "optB88-vdW single point on a slab in our DFT code, with a search for lower electronic states, 3 runs (78 to 80 atoms): 39 to 104 s each on 16 vCPUs (AMD EPYC).", "RPBE single point on a slab in our DFT code, with a search for lower electronic states, 3 runs (78 to 80 atoms): 49 to 81 s each on 16 vCPUs (AMD EPYC, Intel Xeon).", "rev-vdW-DF2 force constants of an adsorbate by finite differences in our DFT code (80 atoms): 286 s on 16 vCPUs (AMD EPYC)."]}